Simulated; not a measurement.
{"formula": "BaCaSn3", "space_group": "Cmce", "property": "plasma frequency and Fermi velocity", "method": {"name": "r²SCAN", "program": "The DFT code and BoltzTraP2 26.3.1", "known_error": "In our tests on 28 metals, its plasma frequencies missed the measured ones by 13% in the median and were mostly too high, most of all in the magnets Fe and FeSn, at 1.7 and 2.6 times the measured."}, "notes": ["BoltzTraP2 interpolated the bands from 540 irreducible k-points. The sums over the Fermi surface are at 300 K, without spin–orbit coupling. The plasma frequency is Drude's, unscreened. All electrons are taken to have one mean free path λ, which isn't calculated. Correlations that make electrons heavier are left out."], "caution": "Some of these results are doubtful; see the notes after them.", "values": {"plasma_frequency_eV": 0.54, "rms_fermi_velocity_1e5_m_per_s": 1.92, "resistivity_times_mean_free_path_1e-16_ohm_m2": 360, "lowest_plasma_frequency_eV": 0.34, "highest_plasma_frequency_eV": 0.71, "resistivity_times_mean_free_path_along_best_axis_1e-16_ohm_m2": 223, "resistivity_times_mean_free_path_along_worst_axis_1e-16_ohm_m2": 738}, "structure": {"cell": {"a": 16.049, "b": 9.536, "c": 17.355}, "sites": [["Ba", "8d", 0.2181, 0, 0], ["Ba", "8f", 0, 0.1775, 0.4143], ["Ca", "16g", 0.1342, 0.0093, 0.2288], ["Sn", "8f", 0, 0.0675, 0.0857], ["Sn", "8f", 0, 0.2204, 0.7181], ["Sn", "16g", 0.1186, 0.1876, 0.5929], ["Sn", "16g", 0.2246, 0.236, 0.3353]], "relaxed_in": "r²SCAN", "starting_structure": "a measured one from the Crystallography Open Database"}, "ground_state": {"method": "r²SCAN", "program": "dft", "energy_above_hull_meV_per_atom": 12, "magnetic_order": "none"}, "notes_on_the_results": {"notes": ["The plasma frequency is 0.71 eV along b, 0.51 along c and 0.34 along a, with a root mean square of 0.54. On their own k-mesh, these sums have 0.10 states per eV and atom at the Fermi level.", "The resistivity times λ is 223 × 10⁻¹⁶ Ω m² along b, 399 along c and 738 along a, with a harmonic mean of 360.", "In this method it has few carriers, whose number rests on a slight overlap of the bands, so these figures are only rough.", "The remaining notes are on the crystal's structure and ground state.", "The ground state's bands, in r²SCAN, touch or overlap only slightly, and that functional can close a real gap."]}, "run_times": {"this_property": ["r²SCAN single point with band energies, 9 runs (40 atoms, 48 k-points): from 33 s (bands at 18 k-points) to 7.8 min (bands at 540 k-points) on 16 vCPUs (AMD EPYC), summing to 40 min.", "BoltzTraP2, band interpolation and Boltzmann transport, 5 runs (40 atoms, 7 bands): from 2 s (18 irreducible k-points) to 4 s (540 irreducible k-points) on 4 vCPUs (AMD EPYC), summing to 12 s.", "Together these used 11 vCPU-hours."]}}